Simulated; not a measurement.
{"formula": "MnGa2Te3S", "space_group": "P1", "property": "band gap and magnetic moments under pressure", "method": {"name": "r²SCAN+rVV10, from cells of slightly less and more volume with the shape and atoms relaxed, at 0 K", "program": "dft", "known_error": "In our tests of r²SCAN on nine mostly stiff crystals without moments, the gap's dE/d ln V was on average 1.0 eV from the measured one and its dE/dP 7 meV per GPa, though a soft crystal's error per GPa can be many times that, and those tests say nothing of a magnet's slopes."}, "notes": ["The slopes leave out spin–orbit coupling, which can change them.", "The remaining notes are on the crystal's structure and ground state.", "Without a U, the gap in r²SCAN+rVV10 of a compound with moments on an open d shell can be several times too narrow.", "With spin–orbit coupling a gap in r²SCAN+rVV10 is usually too narrow, so it needn't be nearer the real one than the gap without.", "r²SCAN+rVV10 can choose the wrong magnetic order, or give one to a crystal that really has none."], "caution": "Some of these results are doubtful; see the notes after them.", "structure": {"cell": {"a": 5.889, "b": 5.998, "c": 6.994, "alpha": 115.04, "beta": 113.26, "gamma": 91.16}, "sites": [["Mn", "1a", 0, 0, 0], ["Ga", "1a", 0.2291, 0.6946, 0.4673], ["Ga", "1a", 0.4544, 0.4567, 0.9861], ["Te", "1a", 0.0678, 0.5585, 0.7092], ["Te", "1a", 0.5944, 0.1013, 0.7083], ["Te", "1a", 0.8393, 0.8489, 0.2527], ["S", "1a", 0.3506, 0.3619, 0.2344]], "relaxed_in": "r²SCAN+rVV10", "starting_structure": "a calculated one from the Open Quantum Materials Database"}, "values": {"gap_slope_with_pressure_meV_per_GPa": -60.1, "gap_slope_with_log_volume_eV": 2.08, "least_direct_gap_slope_with_log_volume_eV": null, "log_moment_slope_with_log_volume": 0.08, "hydrostatic_bulk_modulus_GPa": 34.6}, "ground_state": {"method": "r²SCAN+rVV10", "program": "dft", "energy_above_hull_meV_per_atom": 51, "band_gap_eV": 1.46, "band_gap_with_spin_orbit_eV": 1.35, "magnetic_order": "antiferromagnetic"}, "notes_on_the_results": {"notes": ["With 2% less and more volume (steps of 0.02 in ln V), and the shape and atoms relaxed, in the same magnetic order, the pressure changes by +0.72 and −0.66 GPa, which is a bulk modulus of 34.6 GPa. Each 1% of volume changes a by 0.39%, b by 0.36% and c by 0.28%, and the angles too.", "The r²SCAN+rVV10 gap changes by −43 meV when squeezed and by +40 meV when stretched, so dE/d ln V is 2.08 eV and dE/dP is −60.1 meV per GPa.", "The least direct gap changes by −13 meV when squeezed and by −3 meV when stretched. Those make no single slope. The squeezed side alone gives a dE/d ln V of 0.64 eV and the stretched side −0.15, and neither counts as a result.", "The integral of the spin density's size, which is 0.71 μB per atom, changes by −0.16% when squeezed and by +0.15% when stretched, so d ln m/d ln V is 0.08."]}, "run_times": {"this_property": ["r²SCAN+rVV10 relaxation in a fixed cell, 9 runs (14 atoms, 120 k-points, spin-polarised): from 43 s (1 step) to 94 s (5 steps) on 16 vCPUs (AMD EPYC), summing to 10 min.", "r²SCAN+rVV10 single point with band energies, 3 runs (14 atoms, 120 k-points, spin-polarised): from 30 s to 50 s (both of those: bands at 77 k-points) on 16 vCPUs (AMD EPYC), summing to 2.1 min.", "Together these used 3.2 vCPU-hours."]}}